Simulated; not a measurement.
{"formula": "InVO4", "space_group": "Cmcm", "property": "the elastic constants, and the bulk, shear and Young's moduli, in a hybrid", "method": {"name": "small strains in a hybrid, starting from the crystal as relaxed in r²SCANh", "program": "dft", "run_in": "r²SCANh", "as_run": ["The DFT code strained the relaxed crystal in r²SCANh. Its stresses are corrected for a coarse k-mesh by runs of r²SCAN."], "by_quantity": ["bulk modulus: r²SCANh, Hill's mean"], "in_general": "The crystal is strained slightly along each independent direction, in the hybrid that relaxed it and its own magnetic order. Each cell's atoms are relaxed on a coarse k-mesh, and r²SCAN's change of stress on a fine one corrects for that, except in a magnetic or correlated insulator, or where a strain nearly closes r²SCAN's gap. The moduli are Hill's means at 0 K. The DFT code relaxes the crystal and each strained cell's atoms, and gives the stresses. Our own scripts combine them and fit the constants."}, "notes": ["The DFT code strained the relaxed crystal in r²SCANh. Its stresses are corrected for a coarse k-mesh by runs of r²SCAN."], "structure": {"cell": {"a": 5.726, "b": 8.504, "c": 6.623}, "sites": [["In", "4a", 0, 0, 0], ["V", "4c", 0, 0.3597, 0.25], ["O", "8f", 0, 0.2479, 0.0464], ["O", "8g", 0.2431, 0.9746, 0.25]], "relaxed_in": "r²SCANh", "starting_structure": "a measured one from the Crystallography Open Database"}, "values": {"bulk_modulus_in_GPa": 91, "shear_modulus_in_GPa": 47, "Young's_modulus_in_GPa": 120}, "notes_on_the_results": {"notes": ["Elastic constants in GPa (atoms relaxed under strains of about 1%, x along a and y in the plane of a and b): C₁₁ = 225, C₁₂ = 72.0, C₁₃ = 80.7, C₂₂ = 108, C₂₃ = 43.9, C₃₃ = 157, C₄₄ = 51.1, C₅₅ = 54.3, C₆₆ = 38.0.", "A polycrystal, by Hill's mean: bulk modulus 91.2 GPa, shear modulus 47.0 GPa, Young's modulus 120 GPa, Poisson's ratio 0.28.", "Held at the hybrid's lattice and not its own, and with its atoms relaxed, r²SCAN gives a bulk modulus of 89.9 GPa and a shear modulus of 45.4 GPa."]}, "run_times": {"this_calculation": ["r²SCAN relaxation in a fixed cell for the elastic constants, 7 runs (12 atoms, 128 k-points): from 7 s (5 steps) to 19 s (6 steps) on 16 vCPUs, summing to 72 s.", "r²SCANh relaxation in a fixed cell for the elastic constants, 6 runs (12 atoms, 3×3×3 k-mesh): from 8 s (2 steps) to 15 s (4 steps) on 16 vCPUs, summing to 62 s.", "r²SCAN single point for the elastic constants, 12 runs (12 atoms): from 6 s (3×3×3 k-mesh) to 18 s (128 k-points) on 4 vCPUs (Intel Xeon), summing to 2.4 min.", "Together these used 45 vCPU-minutes."]}}